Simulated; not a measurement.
{"formula": "V10Fe", "space_group": "C2/m", "property": "electric field gradients and quadrupole couplings", "method": {"name": "r²SCAN", "program": "dft", "known_error": "In our tests on 74 crystals, none a known magnet or with a U, 83 quadrupole couplings lay typically 10% from the measured ones, but small ones can be far off, and in four salts with nearly degenerate d orbitals Fe's Mössbauer splittings were mostly 1.6 to 3 times too large."}, "notes": ["The gradients are for atoms at rest. Vzz is the tensor's principal value of largest size. A coupling is the size of eQVzz/h, for the isotope's tabulated quadrupole moment Q (Stone, IAEA, INDC(NDS)-0833, 2021). A site's number counts its element's sites in the structure's order.", "The gradients are those of the magnetic state, whose order, uneven filling of the orbitals or slight distortion can give a site a gradient or an asymmetry that the structure's symmetry forbids. Where it makes a site's atoms differ, the largest is given. An NQR line leaves out the hyperfine field of that order, which would split it.", "The remaining notes are on the crystal's structure and ground state.", "r²SCAN puts the magnetic metals Cr, Fe and Co too low in energy beside many of their compounds, so one that has been made can seem unstable, most of all where that element is among its competing phases.", "r²SCAN can give a metal moments that are too large, or that the real one lacks, and can choose the wrong order."], "caution": "Some of these results are doubtful; see the notes after them.", "values": {"sites": {"V1": {"Vzz_1e21_V_per_m2": 0.59, "asymmetry": 0.91, "Vzz_axis": "at 68° to its shortest bond (to Fe)", "isotope": "51V", "quadrupole_coupling_size_MHz": 0.74, "highest_NQR_line_MHz": 0.144}, "V2": {"Vzz_1e21_V_per_m2": 0.41, "asymmetry": 0.06, "Vzz_axis": "along c", "isotope": "51V", "quadrupole_coupling_size_MHz": 0.517, "highest_NQR_line_MHz": 0.111}, "V3": {"Vzz_1e21_V_per_m2": 0.91, "asymmetry": 0.49, "Vzz_axis": "at 49° to its shortest bond (to V)", "isotope": "51V", "quadrupole_coupling_size_MHz": 1.15, "highest_NQR_line_MHz": 0.24}, "V4": {"Vzz_1e21_V_per_m2": 0.32, "asymmetry": 0.82, "Vzz_axis": "at 62° to its shortest bond (to V)", "isotope": "51V", "quadrupole_coupling_size_MHz": 0.406, "highest_NQR_line_MHz": 0.081}, "V5": {"Vzz_1e21_V_per_m2": -1.51, "asymmetry": 0.18, "Vzz_axis": "at 57° to its shortest bond (to V)", "isotope": "51V", "quadrupole_coupling_size_MHz": 1.9, "highest_NQR_line_MHz": 0.406}, "Fe": {"Vzz_1e21_V_per_m2": 0.61, "asymmetry": 0.45}}}, "structure": {"cell": {"a": 12.139, "b": 4.232, "c": 6.399, "beta": 119.4}, "sites": [["V", "4i", 0.0898, 0, 0.4466], ["V", "4i", 0.1821, 0, 0.9106], ["V", "4i", 0.2764, 0, 0.3684], ["V", "4i", 0.3662, 0, 0.8222], ["V", "4i", 0.4528, 0, 0.275], ["Fe", "2a", 0, 0, 0]], "relaxed_in": "r²SCAN", "starting_structure": "a guess, made by putting other elements into another crystal's structure, and relaxing or resizing it with learned potentials"}, "ground_state": {"method": "r²SCAN", "program": "dft", "energy_above_hull_meV_per_atom": 5, "magnetic_order": "ferrimagnetic"}, "notes_on_the_results": {"notes": ["At V2, a coarser mesh of k-points changes the gradient by 6%.", "At V4, a coarser mesh of k-points changes the gradient by 9%.", "By Löwdin's projections, V1's d orbitals hold 4.02 electrons, and dxy + dx²−y² − (dxz + dyz)/2 − dz² is −0.02, with z along the axis of Vzz; V3's d orbitals hold 4.06 electrons, and dxy + dx²−y² − (dxz + dyz)/2 − dz² is −0.02, with z along the axis of Vzz; V5's d orbitals hold 4.08 electrons, and dxy + dx²−y² − (dxz + dyz)/2 − dz² is +0.01, with z along the axis of Vzz. These counts move charge from anions to cations, so they compare only between sites with like neighbours, and to about 0.03 electron. A positive imbalance makes Vzz more positive, but uneven p orbitals, which aren't counted, often outweigh it.", "At Fe, a coarser mesh of k-points may change the gradient by up to a quarter, or by 0.04 × 10²¹ V/m² where it is small.", "Where the asymmetry is near 1, Vzz's sign and axis say little."]}, "run_times": {"this_property": ["r²SCAN single point with electric field gradients, 2 runs (11 atoms, spin-polarised): 76 s (640 k-points) and 2.1 min (1,350 k-points) on 16 vCPUs (AMD EPYC).", "r²SCAN single point (11 atoms, 640 k-points, spin-polarised): 99 s on 16 vCPUs (AMD EPYC).", "Together these used 81 vCPU-minutes."]}}